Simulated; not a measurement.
{"formula": "ZrSiS", "space_group": "P4/nmm", "property": "a first look at the mean thermal expansion and, from orthorhombic up, each axis's", "method": {"name": "quasi-harmonic phonons in a learned potential, starting from the crystal as relaxed in r²SCAN", "program": "the learned potential PET-MAD", "settings": {"potential": "PET-MAD"}, "run_in": "PET-MAD", "by_quantity": ["bulk modulus: PET-MAD, Reuss's bound at 300 K, on a structure that the potential relaxed and DFT didn't", "Grüneisen parameter: PET-MAD, quasi-harmonic to first order, on a structure that the potential relaxed and DFT didn't, at 300 K", "heat capacity: PET-MAD, quasi-harmonic to first order, at constant pressure, on a structure that the potential relaxed and DFT didn't, at 300 K", "linear thermal expansion: PET-MAD, quasi-harmonic to first order, on a structure that the potential relaxed and DFT didn't, at 300 K; a mean over directions", "mean linear thermal expansion: PET-MAD, quasi-harmonic to first order, on a structure that the potential relaxed and DFT didn't; a mean over directions"], "in_general": "The potential, not DFT, relaxes the crystal, whose phonons are calculated with it pulled and pushed. Grüneisen's relation gives the expansion, at the volume of 0 K. A potential's phonons can change erratically with strain. Which axis expands most is often wrong. The potential gives the forces and stresses. Our own scripts relax the crystal and take its compliance and force constants by finite differences, phonopy interpolates those, and the scripts sum over the modes.", "caveats": ["This first-order formula was chosen here over the full quasi-harmonic one because it matched measured expansions better, and this crystal may have been among those compared."]}, "caution": "Some of these results are doubtful; see the notes after them.", "structure": {"origin_choice": 2, "cell": {"a": 3.549, "c": 8.145}, "sites": [["Zr", "2c", 0.25, 0.25, 0.2684], ["Si", "2a", 0.75, 0.25, 0], ["S", "2c", 0.25, 0.25, 0.6228]], "relaxed_in": "r²SCAN", "starting_structure": "a measured one from the Crystallography Open Database"}, "values": {"mean_linear_thermal_expansion_at_300_K_by_a_learned_potential_in_10⁻⁶/K": 8.6, "mean_linear_thermal_expansion_from_300_to_1000_K_by_a_learned_potential_in_10⁻⁶/K": 9.4, "mean_Grüneisen_parameter_at_300_K_by_a_learned_potential": 1.44, "thermal_pressure_coefficient_at_300_K_by_a_learned_potential_in_MPa/K": 3.07, "Reuss_bulk_modulus_at_300_K_by_a_learned_potential_in_GPa": "117.4 (and 121.3 at 0 K without vibrations)", "heat_capacity_at_constant_pressure_at_300_K_by_a_learned_potential_in_J/(K·mol_of_atoms)": 22.3, "thermal_expansion_along_a_at_300_K_by_a_learned_potential_in_10⁻⁶/K": 9.0, "thermal_expansion_along_b_at_300_K_by_a_learned_potential_in_10⁻⁶/K": 9.0, "thermal_expansion_along_c_at_300_K_by_a_learned_potential_in_10⁻⁶/K": 7.8}, "notes_on_the_results": {"notes": ["Thermal expansion, quasi-harmonic to first order, in the learned potential PET-MAD, which learned r²SCAN. The potential itself relaxed the crystal, to 17.07 Å³ per atom, and every value here is for that structure, which DFT didn't relax. The phonons are on a dense mesh, with the crystal pulled and pushed a little. The axes are those of its cell in P4/nmm, with a = 3.55 and c = 8.13 Å. The values along them are very unsure: the length of our pulls alone can part two equivalent directions by 10 × 10⁻⁶/K, as it did when hcp Zr was treated as orthorhombic. It leaves out electrons, spins, defects, melting and other changes of phase, and any anharmonicity beyond the modes' shift with strain.", "At 300 K the mean linear coefficient is 8.6 × 10⁻⁶/K: 9.0 across c and 7.8 along c. The mean coefficient is 3.9 at 100 K, 7.4 at 200 K, 9.1 at 400 K, 9.3 at 500 K, 9.5 at 700 K, 9.7 at 1000 K and 9.7 at 1300 K, and averages 9.4 from 300 to 1000 K. The modes and the stiffness are kept as at 0 K, so a real crystal's coefficient usually rises further when hot.", "At 300 K the coefficient is the mean Grüneisen parameter, 1.44, times the heat capacity, 2.13 J/(K cm³), over three times the bulk modulus, 119.3 GPa by Reuss's bound, all at the volume that zero-point motion gives at 0 K. The first two multiply to the thermal pressure coefficient, by which the pressure rises at fixed volume: 3.07 MPa/K.", "The lowest third of the modes, at 153 cm⁻¹ on average and with 82% of their kinetic energy on Zr, have a Grüneisen parameter of 1.33, and add 2.9 × 10⁻⁶/K to the mean coefficient. For the middle third (264 cm⁻¹, 57% on S) those are 1.55 and 3.1, and for the highest (328 cm⁻¹, 63% on Si) 1.46 and 2.7.", "If the cell were held, the thermal pressure would grow by 3.33 across c and 2.73 along c, in MPa/K. The compliances that turn that into strain, at the volume of 0 K, are S₁₁ + S₁₂ = 4.08, S₁₃ = −1.69 and S₃₃ = 6.97 per TPa.", "Zero-point motion changes the static crystal's volume by +0.53%, and warming to 300 K by a further +0.46%. That takes the bulk modulus from the static crystal's 121.3 GPa to 117.4. The heat capacity at 300 K is 22.0 J/(K·mol of atoms) at constant volume, and 22.3 at constant pressure."], "on_the_method": {"caveats": ["The phonons are on a dense mesh, with the crystal pulled and pushed a little. The axes are those of its cell in P4/nmm, with a = 3.55 and c = 8.13 Å. The values along them are very unsure: the length of our pulls alone can part two equivalent directions by 10 × 10⁻⁶/K, as it did when hcp Zr was treated as orthorhombic. It leaves out electrons, spins, defects, melting and other changes of phase, and any anharmonicity beyond the modes' shift with strain."]}}, "run_times": {"this_calculation": ["The learned potential PET-MAD, relaxation (6 atoms): 19 s on 4 vCPUs (AMD EPYC).", "The learned potential PET-MAD, relaxation, and quasi-harmonic phonons in supercells (6-atom unit cell): 2.2 min on 4 vCPUs (AMD EPYC).", "Together these used 10 vCPU-minutes."]}}